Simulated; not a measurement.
{"formula": "La2SbTe", "space_group": "P4/mmm", "property": "Bader charges", "method": {"name": "r²SCAN+rVV10, with Bader's analysis of the density", "program": "our DFT code", "known_error": "In our tests on over 100 crystals, our DFT code's and VASP's mean charges of an element differed by 0.01 e in the median, and by about 0.3 e at most, in perchlorates, where our DFT code's match a calculation with all the electrons."}, "notes": ["A Bader charge is not an oxidation state: in a salt it's usually smaller, and in an alloy it also counts how the atoms share the space.", "Our own script averages the atoms' charges, and gives any maximum of the density on a bond between two like atoms of a non-metal or metalloid to those atoms.", "Electrons between the atoms, as in an electride, count as an atom's unless the density has a maximum there.", "The values leave out spin–orbit coupling."], "structure": {"cell": {"a": 4.592, "c": 6.488}, "sites": [["La", "1a", 0, 0, 0], ["La", "1d", 0.5, 0.5, 0.5], ["Sb", "1b", 0, 0, 0.5], ["Te", "1c", 0.5, 0.5, 0]], "relaxed_in": "r²SCAN+rVV10", "starting_structure": "a calculated one from the Alexandria database"}, "values": {"mean_charges_e": {"La": 1.55, "Sb": -1.69, "Te": -1.42}, "mean_basin_volumes_Å3": {"La": 24.6, "Sb": 44.9, "Te": 42.7}}, "ground_state": {"method": "r²SCAN+rVV10", "program": "our DFT code", "energy_above_hull_meV_per_atom": 0, "magnetic_order": "none"}, "run_times": {"this_property": ["Our DFT code, r²SCAN+rVV10 single point with Bader charges (4 atoms, 1,536 k-points): 25 s on 4 vCPUs (AMD EPYC)."]}}